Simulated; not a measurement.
{"formula": "TlAg2YBr6", "space_group": "R3", "property": "band gap", "method": {"name": "HSE06, without phonons or spin–orbit coupling, but for the values that name the coupling", "program": "dft", "known_error": "In our tests on 80 compounds of Cu or Ag, HSE06 missed the measured gap by 0.35 eV on average, and was usually too narrow."}, "notes": ["HSE06's band edges were sought on its k-mesh, at points where the ground state's bands lie at or near their edges, and where its own levels pointed to a narrower gap. So a place that symmetry doesn't fix is usually taken from those bands, and is only rough.", "The change that spin–orbit coupling makes to the gap is from HSE06 made self-consistent with it.", "In our tests on five halides of Tl or Pb, HSE06's gap with the coupling was 0.4 to 1.0 eV narrower than the measured one.", "Coordinates of k are in the reciprocal axes of the conventional cell."], "values": {"band_gap_eV": 3.55, "gap_type": "indirect", "valence_top_at": "zone-boundary point k = (0, 0.5, 1)", "conduction_bottom_at": "Γ", "least_direct_gap_eV": 3.65, "least_direct_gap_at": "near k = (0, 0, 0.12)", "band_gap_with_spin_orbit_eV": 3.53, "least_direct_gap_with_spin_orbit_eV": 3.62}, "structure": {"cell": {"a": 7.269, "c": 20.093}, "sites": [["Tl", "3a", 0, 0, 0], ["Ag", "3a", 0, 0, 0.1838], ["Ag", "3a", 0, 0, 0.7048], ["Y", "3a", 0, 0, 0.5207], ["Br", "9b", 0.0001, 0.3429, 0.114], ["Br", "9b", 0.0748, 0.7377, 0.2746]], "relaxed_in": "r²SCAN+rVV10", "starting_structure": "a calculated one from the Alexandria database"}, "ground_state": {"method": "r²SCAN+rVV10", "program": "dft", "energy_above_hull_meV_per_atom": 46, "band_gap_eV": 2.74, "band_gap_with_spin_orbit_eV": 2.73, "magnetic_order": "none"}, "run_times": {"this_property": ["HSE06 single point with band energies, 2 runs (10 atoms): 10 s (16 k-points, bands at 1 k-point) and 49 s (50 k-points, bands at 3 k-points) on 16 vCPUs (Intel Xeon).", "HSE06+SOC single point with band energies (10 atoms, 16 k-points, bands at 1 k-point): 2.3 min on 16 vCPUs (Intel Xeon).", "Together these used 53 vCPU-minutes."]}}